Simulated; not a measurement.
{"formula": "GdCrVO6", "space_group": "Cc", "property": "magnetic ground state among collinear orders", "method": {"name": "r²SCAN+U (U = 1 eV on Cr and 1 eV on V)", "program": "dft", "known_error": "On oxides and halides with a U in our tests, it told rightly whether a magnet has a net moment or is an antiferromagnet in 158 of 184, missed measured ordered moments by 0.3 μB on average, and gave an order to 10 of 11 that really have none. Its competing phases and elements may have used any of our builds. Put on one zero, their energies agreed within 0.13 meV per atom in nine of ten, but about one magnetic run in fifty ended in another state."}, "notes": ["The moments are spins alone, and a site's is that within a sphere whose radius is about 0.4 of its atom's shortest bond.", "A label such as O2 counts that element's sites, in the structure's order.", "In our tests on oxides, the gap in r²SCAN with a U missed measured ones by 0.5 eV on average, and was about as often too wide as too narrow.", "With a U, an order of the d orbitals can distort a crystal far more than it really does."], "caution": "Some of these results are doubtful; see the notes after them.", "structure": {"cell": {"a": 4.918, "b": 8.698, "c": 9.875, "beta": 91.35}, "sites": [["Gd", "4a", 0, 0.0025, 0], ["Cr", "4a", 0.0032, 0.338, 0.2686], ["V", "4a", 0.0151, 0.3317, 0.7399], ["O", "4a", 0.1413, 0.4955, 0.6521], ["O", "4a", 0.1912, 0.179, 0.155], ["O", "4a", 0.1936, 0.1885, 0.6468], ["O", "4a", 0.3089, 0.3159, 0.8671], ["O", "4a", 0.3287, 0.3104, 0.3609], ["O", "4a", 0.377, 0.0055, 0.8624]], "relaxed_in": "r²SCAN+U (U = 1 eV on Cr and 1 eV on V)", "starting_structure": "a calculated one from the Open Quantum Materials Database"}, "values": {"magnetic_order": "ferromagnetic", "kind_of_order_is_decided_in_this_method": true, "net_moment_μB_per_formula_unit": 9.0, "magnetisation_T": 0.99, "site_moments_μB": {"Gd": 6.86, "Cr": 1.62, "V": 0.08, "O2": -0.04, "O6": -0.09}, "list_of_orders": [{"order": "parallel spins", "energy_meV_per_magnetic_atom": 0}, {"order": "spins opposed in none of the Cr–Cr pairs at 4.92 Å, none at 5.00 Å, none at 5.68 Å, all of the Gd–Gd pairs at 4.94 Å and half of the Cr–Gd pairs at 3.59 Å", "energy_meV_per_magnetic_atom": 2.2}, {"order": "spins opposed in none of the Cr–Cr pairs at 4.92 Å, none at 5.00 Å, all at 5.68 Å, all of the Gd–Gd pairs at 4.94 Å and none of the Cr–Gd pairs at 3.59 Å", "energy_meV_per_magnetic_atom": 2.4}, {"order": "spins opposed in all of the Cr–Cr pairs at 4.92 Å, half at 5.00 Å, 1/4 at 5.68 Å, none of the Gd–Gd pairs at 4.94 Å and all of the Cr–Gd pairs at 3.59 Å", "energy_meV_per_magnetic_atom": 4.3}, {"order": "Cr opposed to Gd (spins opposed in none of the Cr–Cr pairs at 4.92 Å, none at 5.00 Å, none at 5.68 Å, none of the Gd–Gd pairs at 4.94 Å and all of the Cr–Gd pairs at 3.59 Å)", "energy_meV_per_magnetic_atom": 4.4}]}, "ground_state": {"method": "r²SCAN+U", "program": "dft", "energy_above_hull_meV_per_atom": 139}, "notes_on_the_results": {"notes": ["By their coarse meshes of k-points, the list's energies can be several meV off.", "The crystal's relaxation began in space group P-31c with 18 atoms in the primitive cell, and didn't keep that symmetry.", "This is the lowest state found from 12 collinear starts. The list's distances and energies, per Gd or Cr atom, are from rougher runs with fewer k-points, on the structure relaxed from parallel spins. With the two compared states relaxed and with the full k-points, the best other state lies 2.2 meV per Gd or Cr atom higher. The list leaves out further states, from +3.3 up.", "The electrons with a U may settle in several states, and this is the lowest that a search found in this cell. The orbitals with a U have less symmetry than the starting structure, and the atoms were free to follow. A run that starts from free atoms' orbitals, with high parallel spins, ends instead in a metal. That lies 10 meV per atom above the lowest state that a search of the orbitals finds, with both on a starting guess that a learned potential had relaxed and DFT hadn't."]}}